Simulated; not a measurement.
{"layers_of": "Cp", "formula": "C5H5", "series": "Only the coverage changes.", "abbreviations": {"Cp": "cyclopentadienyl, C5H5"}, "face": "CoSi₂(110)", "about": "Part of a network of reactions for the thermal atomic layer deposition of CoSi2 on itself. The slab was cut from the crystal at rev-vdW-DF2's lattice (a = 5.349 Å), and is 7.6 Å thick, with its lowest 60% of atoms held and Co and Si outermost. In rev-vdW-DF2 its surface energy is 16% above that of the lowest face that was tried, (111), at chemical potentials midway between those of the film's equilibria with its two neighbouring solids. In rev-vdW-DF2's tests of this slab with Cl, CO and an adatom, a finer k-mesh than the energies' moved an energy of adsorption by up to 0.03 eV (1.8%), a wider cell (where the site was the same) by 0.02 eV (1.3%), and more held layers by 0.03 eV (1.8%), where the percentages are of those energies' mean size.", "method": "Plane-wave PAW DFT in our DFT code. rev-vdW-DF2 made the structures and vibrations, from starts that learned potentials proposed, and r²SCAN+rVV10, optB88-vdW and RPBE are single points on those structures. optB88-vdW is close kin to rev-vdW-DF2, so their agreement shows little. RPBE has no dispersion, so it binds large fragments too weakly, to the slab and to each other. A star marks what is adsorbed. Energies are electronic, with no zero-point energy unless they say so. PET-MAD ran with D3 dispersion. The slab is Co30Si60, with its lowest 54 atoms held, in a cell of 1.21 nm² by 25 Å, with a dipole correction. Its k-mesh is 2×2 shifted for structures and 3×3 shifted for energies, which are extrapolated from a Gaussian smearing of 0.2 eV. Each energy had a search for lower electronic states. rev-vdW-DF2's also tested for a magnet, and the other methods have spin only where it found one. Each layer is the lowest that was found with every copy whole and touching the slab, and with no atom of the slab over about 1.8 Å from its site. It has to repeat with the cell, so an order that doesn't fit is missed. Copies may not come within bonding distance, of about 1.25 single bonds, except by metal, Si or B atoms, or as bare P. Nothing here tests a layer against breaking up, or against a compound of the film. The cell holds only a few copies, and some counts can't pack evenly in it. So where the binding jumps, and by how much, depends on the cell as well as on the ligand. ", "known_errors": ["Against 9 binding energies of H, O and small molecules on Ru, Rh and Ir, derived from measurements, the mean absolute error was 0.33 eV (29% of the mean size) in rev-vdW-DF2, 0.49 (43%) in r²SCAN+rVV10, 0.33 (29%) in optB88-vdW and 0.29 (25%) in RPBE. In rev-vdW-DF2, all of them were too strong. RPBE's error is mostly that of NH₃ and two alkanes, which it binds too weakly or not at all. In rev-vdW-DF2, 7 differences between them of over 0.2 eV (0.61 on average) were 25% off, and 100% had the right sign. So rev-vdW-DF2 missed our pass mark (0.2 eV and 25%, with differences under 50% off and 85% right in sign). Trends between faces are barely tested. No measured case had a halogen, a precursor or a large ligand, or was on Mo or a compound.", "Against the 7 densest layers seen in vacuum on Ru and Rh, the mean absolute error was 0.10 of a layer (17% of the mean size) in rev-vdW-DF2, 0.14 (23%) in r²SCAN+rVV10, 0.10 (17%) in optB88-vdW and 0.08 (14%) in RPBE. Ours end where one more molecule binds by under 30 kT, partly at assumed temperatures, and Cl's and Br's were 56% and 31% too dense in rev-vdW-DF2, though slow sticking may limit the measured ones. Against 2 measured falls of binding with coverage on Ru, the mean absolute error was 0.18 eV (41% of the mean size) in rev-vdW-DF2, 0.15 (34%) in r²SCAN+rVV10, 0.18 (40%) in optB88-vdW and 0.07 (16%) in RPBE. So rev-vdW-DF2 met our pass mark (20% in the layers, and 0.2 eV and 50% in the falls). No measured case was of a large ligand, or on Mo or a compound.", "For 42 random fragments and faces, a search twice as long from another seed differed by 0.010 eV a copy on average over 216 counts (4% of their mean change with coverage), and 0.24 at worst, where no atom of the slab had moved by over 0.8 Å. Where one had, it was 0.037 eV a copy on average over 69 counts (11% of their mean change with coverage), and 0.23 at worst.", "In 54 random cases with no spin in the narrower cells, VASP's r²SCAN+rVV10 gave the changes in a copy's mean energy with coverage within 0.011 eV of this program's on average (2.4% of their mean size), and 0.05 eV at worst."], "search": "At each count the learned potential PET-MAD began 48 to 96 relaxations, of ordered and random arrangements and of changes to the lowest. Another learned potential also ranked the lowest, with short anneals. DFT relaxed up to 5 of each count, and a lower one may exist.", "reaction": "5 CH4(g) → (Cp)* + 7.5 H2(g)", "how_to_read": "A further copy's energy is the mean for those added since the row before. Structures have z from the clean slab's highest atom, and leave out H. Distances between copies leave out H.", "clean_face_in_rev-vdW-DF2": {"sides_Å": [[11.35, 0.0], [-3.78, 10.7]], "repeats_of_its_smallest_cell": 6, "work_function_eV": 5.09, "highest_atoms_Å": "Co 0.63 6.24 -1.92; Co 5.67 8.02 -1.92; Co 1.89 2.67 -1.93; Co 6.94 4.46 -1.93; Co -0.63 9.81 -1.93; Co 8.20 0.89 -1.92; Si 1.27 8.47 -1.87; Si 6.31 10.26 -1.87; Si 2.53 4.91 -1.87; Si 7.57 6.69 -1.87; Si 3.79 1.34 -1.87; Si 8.84 3.12 -1.87; Si -1.27 7.58 -1.87; Si 3.77 9.36 -1.87; Si -0.01 4.01 -1.87; Si 5.03 5.79 -1.87; Si 1.25 0.44 -1.87; Si 6.29 2.23 -1.87; Co -2.52 7.13 0.00; Co 2.52 8.92 0.00; Co -1.26 3.57 0.00; Co 3.78 5.35 0.00; Co 0.00 0.00 0.00; Co 5.04 1.78 0.00; Si -0.63 5.80 -0.04; Si 4.41 7.58 -0.04; Si 0.64 2.23 -0.03; Si 5.68 4.01 -0.04; Si -1.88 9.37 -0.03; Si 6.94 0.45 -0.04; Si 1.89 6.68 -0.04; Si 6.93 8.47 -0.04; Si 3.15 3.12 -0.03; Si 8.19 4.90 -0.03; Si 0.62 10.25 -0.03; Si 9.45 1.33 -0.04"}, "layers": [{"copies": 1, "per_nm²": 0.8, "each_further_copy_eV": {"rev-vdW-DF2": 4.89, "r²SCAN+rVV10": 5.46, "optB88-vdW": 4.9, "RPBE": 6.56, "range": "1.67 eV, 31% of their mean size (0.57 eV without RPBE)", "signs": "agree"}, "in_rev-vdW-DF2": {"copies_by_their_bonds": {"C to 1 Co; C to 1 Co and 1 Si; C to 1 Si (×3)": 1}, "bonds_to_the_slab_Å": {"C–Co": "2.03 to 2.19", "C–Si": "1.93 to 2.20"}, "mean_bader_charge_e": -1.99, "work_function_eV": 4.42, "largest_move_of_a_slab_atom_Å": 0.61, "structure_Å": "C -0.30 7.03 1.57; C -0.53 8.60 1.52; C 0.87 9.22 1.61; C 1.86 8.18 1.86; C 1.22 6.82 1.72"}}, {"copies": 2, "per_nm²": 1.6, "each_further_copy_eV": {"rev-vdW-DF2": 5.16, "r²SCAN+rVV10": 5.39, "optB88-vdW": 5.42, "RPBE": 7.0, "range": "1.84 eV, 32% of their mean size (0.26 eV without RPBE)", "signs": "agree"}, "mean_of_all_copies_eV": {"rev-vdW-DF2": 5.03, "r²SCAN+rVV10": 5.43, "optB88-vdW": 5.16, "RPBE": 6.78}, "in_rev-vdW-DF2": {"copies_by_their_bonds": {"C to 1 Co (×2); C to 1 Co and 1 Si (×2); C to 1 Si": 1, "C to 1 Co; C to 1 Co and 1 Si; C to 1 Si (×3)": 1}, "bonds_to_the_slab_Å": {"C–Co": "2.02 to 2.25", "C–Si": "1.94 to 2.13"}, "to_the_nearest_other_copy_Å": "4.10", "mean_bader_charge_e": -1.64, "work_function_eV": 3.88, "largest_move_of_a_slab_atom_Å": 0.48, "structure_Å": "C -1.32 0.75 1.74; C -1.83 2.22 1.72; C -0.69 3.08 2.01; C 0.55 2.23 1.98; C 0.11 0.79 2.02; C 7.27 5.64 1.55; C 6.54 7.05 1.49; C 5.02 6.72 1.58; C 4.84 5.30 1.89; C 6.16 4.58 1.73"}}, {"copies": 3, "per_nm²": 2.5, "each_further_copy_eV": {"rev-vdW-DF2": 5.1, "r²SCAN+rVV10": 5.43, "optB88-vdW": 5.29, "RPBE": 7.02, "range": "1.92 eV, 34% of their mean size (0.33 eV without RPBE)", "signs": "agree"}, "mean_of_all_copies_eV": {"rev-vdW-DF2": 5.05, "r²SCAN+rVV10": 5.43, "optB88-vdW": 5.21, "RPBE": 6.86}, "in_rev-vdW-DF2": {"copies_by_their_bonds": {"C to 1 Co; C to 1 Co and 1 Si (×2); C to 1 Si (×2)": 1, "C to 1 Co (×2); C to 1 Co and 1 Si (×2); C to 1 Si": 1, "C to 1 Co; C to 1 Co and 1 Si; C to 1 Si (×3)": 1}, "bonds_to_the_slab_Å": {"C–Co": "2.01 to 2.23", "C–Si": "1.95 to 2.25"}, "to_the_nearest_other_copy_Å": "3.73 to 3.89", "mean_bader_charge_e": -1.76, "work_function_eV": 3.47, "largest_move_of_a_slab_atom_Å": 0.51, "structure_Å": "C 6.97 7.31 1.60; C 7.46 5.88 1.61; C 6.24 4.95 1.65; C 5.00 5.84 1.59; C 5.43 7.30 1.67; C 0.05 2.84 1.71; C 0.60 1.38 1.71; C -0.51 0.48 1.98; C -1.78 1.30 1.91; C -1.38 2.76 1.97; C -0.32 6.92 1.56; C -0.65 8.47 1.51; C 0.73 9.19 1.57; C 1.78 8.20 1.88; C 1.22 6.81 1.71"}}, {"copies": 4, "per_nm²": 3.3, "each_further_copy_eV": {"rev-vdW-DF2": 5.76, "r²SCAN+rVV10": 6.53, "optB88-vdW": 5.57, "RPBE": 7.67, "range": "2.10 eV, 33% of their mean size (0.96 eV without RPBE)", "signs": "agree"}, "mean_of_all_copies_eV": {"rev-vdW-DF2": 5.23, "r²SCAN+rVV10": 5.7, "optB88-vdW": 5.3, "RPBE": 7.06}, "in_rev-vdW-DF2": {"copies_by_their_bonds": {"C to 1 Co; C to 1 Co and 1 Si; C to 1 Si": 2, "C to 1 Co and 1 Si (×2); C to 1 Si (×3)": 1, "C to 1 Co; C to 1 Co and 1 Si; C to 1 Si (×3)": 1}, "bonds_to_the_slab_Å": {"C–Co": "2.01 to 2.26", "C–Si": "1.93 to 2.40"}, "to_the_nearest_other_copy_Å": "3.24 to 3.50", "mean_bader_charge_e": -1.41, "work_function_eV": 3.71, "largest_move_of_a_slab_atom_Å": 0.37, "structure_Å": "C 3.58 1.64 1.72; C 2.85 2.91 1.96; C 3.68 3.67 2.88; C 4.85 3.00 3.11; C 4.86 1.76 2.36; C 7.65 7.28 1.81; C 7.48 5.86 1.50; C 5.99 5.52 1.44; C 5.24 6.93 1.52; C 6.33 8.00 1.74; C -0.26 6.92 1.57; C -0.57 8.47 1.51; C 0.80 9.17 1.54; C 1.86 8.19 1.85; C 1.27 6.81 1.69; C 10.86 2.48 3.01; C 9.99 3.43 2.34; C 8.93 2.68 1.74; C 9.25 1.22 1.91; C 10.45 1.20 2.76"}}, {"copies": 5, "per_nm²": 4.1, "each_further_copy_eV": {"rev-vdW-DF2": 7.26, "r²SCAN+rVV10": 8.19, "optB88-vdW": 7.0, "RPBE": 8.5, "range": "1.50 eV, 19% of their mean size (1.19 eV without RPBE)", "signs": "agree"}, "mean_of_all_copies_eV": {"rev-vdW-DF2": 5.64, "r²SCAN+rVV10": 6.2, "optB88-vdW": 5.64, "RPBE": 7.35}, "in_rev-vdW-DF2": {"copies_by_their_bonds": {"C to 1 Co; C to 1 Co and 1 Si; C to 1 Si": 2, "C to 1 Co": 1, "C to 1 Si": 1, "C to 1 Co and 1 Si (×3); C to 1 Si (×2)": 1}, "bonds_to_the_slab_Å": {"C–Co": "2.04 to 2.26", "C–Si": "1.98 to 2.43"}, "to_the_nearest_other_copy_Å": "3.22 to 3.32", "mean_bader_charge_e": -0.84, "work_function_eV": 4.19, "largest_move_of_a_slab_atom_Å": 0.29, "structure_Å": "C 8.95 7.30 2.43; C 8.65 8.55 3.15; C 7.72 8.29 4.13; C 7.38 6.89 4.09; C 8.13 6.29 3.11; C 0.25 9.56 1.94; C 1.09 8.61 2.72; C 1.40 9.18 3.92; C 0.80 10.50 3.99; C 0.10 10.72 2.84; C -0.87 2.69 3.20; C 0.21 1.86 2.98; C 1.05 2.42 1.93; C 0.46 3.76 1.64; C -0.76 3.85 2.36; C 5.27 5.33 1.74; C 3.98 5.28 2.34; C 3.86 4.00 3.00; C 4.98 3.24 2.76; C 5.91 4.00 1.93; C 5.73 8.72 1.59; C 6.21 10.15 1.50; C 5.01 11.08 1.57; C 3.75 10.20 1.52; C 4.21 8.75 1.54"}}, {"copies": 6, "per_nm²": 4.9, "each_further_copy_eV": {"rev-vdW-DF2": 9.94, "r²SCAN+rVV10": 10.9, "optB88-vdW": 10.03, "RPBE": 12.09, "range": "2.15 eV, 20% of their mean size (0.96 eV without RPBE)", "signs": "agree"}, "mean_of_all_copies_eV": {"r²SCAN+rVV10": 6.98, "optB88-vdW": 6.37, "RPBE": 8.14}, "in_rev-vdW-DF2": {"copies_by_their_bonds": {"C to 1 Co": 2, "C to 1 Co; C to 1 Co and 1 Si (×2); C to 1 Si (×2)": 1, "C to 1 Co; C to 1 Co and 1 Si; C to 1 Si (×3)": 1, "C to 1 Co and 1 Si; H to 1 Co": 1, "C to 1 Si": 1}, "bonds_to_the_slab_Å": {"C–Co": "2.03 to 2.30", "C–Si": "1.95 to 2.13", "H–Co": "1.67"}, "to_the_nearest_other_copy_Å": "2.92 to 3.23", "mean_bader_charge_e": -1.03, "work_function_eV": 4.34, "largest_move_of_a_slab_atom_Å": 0.39, "structure_Å": "C 0.22 1.41 4.10; C 0.77 0.10 4.38; C 0.34 -0.78 3.42; C -0.51 -0.06 2.45; C -0.57 1.32 2.99; C 1.86 1.00 0.96; C 2.60 -0.22 1.49; C 4.03 0.37 1.55; C 3.89 1.82 1.80; C 2.46 2.25 1.61; C 5.58 6.41 0.92; C 5.96 5.04 1.52; C 7.46 5.26 1.69; C 7.70 6.76 1.83; C 6.40 7.50 1.59; C 4.22 6.63 4.06; C 4.20 5.25 4.49; C 3.48 4.52 3.57; C 3.00 5.41 2.50; C 3.48 6.74 2.92; C 0.61 7.24 3.57; C -0.10 6.02 3.87; C -0.89 5.69 2.81; C -0.71 6.69 1.72; C 0.30 7.63 2.30; C 7.44 2.01 2.40; C 6.83 2.07 3.61; C 6.47 0.72 4.01; C 6.85 -0.15 3.03; C 7.49 0.61 1.93"}}], "denser_layers": "The search stopped once further copies bound over 3.5 eV more weakly than a lone one on PET-MAD. Beyond 5 in the cell further copies bind over 3.5 eV more weakly than a lone one in rev-vdW-DF2, so those rows are forced packings. A real layer may saturate well before that.", "whether_the_methods_agree_on_further_copies": {"margin_eV": 0.05, "on_each_member's_sign": {"agree": 6, "disagree": 0}, "on_each_pair's_order": {"agree": 12, "disagree": 1, "too_close_to_tell": 2}}, "run_times": ["a search for a fragment's layers with the learned potential PET-MAD (150 atoms): 3,664 s on 16 vCPUs (Intel Xeon).", "anneals by molecular dynamics, and relaxations with a learned potential, and not DFT, 6 runs (100 to 150 atoms): 117 to 157 s each on one shared H100.", "relaxations with a learned potential, and not DFT, 6 runs (100 to 150 atoms): 1 to 2 s each on one shared H100.", "rev-vdW-DF2 relaxation of a slab in our DFT code, 27 runs (90 to 150 atoms): 25 to 499 s each on 16 vCPUs (AMD EPYC, Intel Xeon).", "rev-vdW-DF2 single point on a slab in our DFT code, with a search for lower electronic states, 8 runs (90 to 150 atoms): 59 to 1,147 s each on 16 vCPUs (AMD EPYC, Intel Xeon).", "r²SCAN+rVV10 single point on a slab in our DFT code, with a search for lower electronic states, 7 runs (90 to 150 atoms): 132 to 363 s each on 16 vCPUs (AMD EPYC, Intel Xeon).", "optB88-vdW single point on a slab in our DFT code, with a search for lower electronic states, 7 runs (90 to 150 atoms): 44 to 275 s each on 16 vCPUs (AMD EPYC, Intel Xeon).", "RPBE single point on a slab in our DFT code, with a search for lower electronic states, 7 runs (90 to 150 atoms): 38 to 121 s each on 16 vCPUs (AMD EPYC, Intel Xeon)."]}